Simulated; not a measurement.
{"formula": "Ca2BiF", "space_group": "P2_1/c", "property": "point defect", "of": {"defect": "F vacancy"}, "method": {"name": "DD-RSH-CAM supercell at one k-point, with the atoms held where r²SCAN+rVV10 left them after a search in PBEsol, and corrected for its size", "program": "VASP 6.6.1, with our DFT code for the band gap and the permittivities, our DFT code for the step to the valence-band top, and pydefect 0.10.1 for the correction", "known_error": "Seven anion vacancies' levels were 0.2 eV from measured ones on average. Any check of this hybrid's levels against measurement, here or in the notes, used r²SCAN's step from the supercell's highest filled level to the valence-band top. None was repeated with the hybrid's own step, which is used here. That step is calculated in our DFT code, and is taken to be the same in VASP."}, "notes": ["Charges from +1 to −1 were calculated, in a supercell of 48 atoms whose images lie 9.7 Å apart. There, at one mean-value k-point, away from Γ, VASP relaxed six defect structures with PBEsol, and then, with r²SCAN+rVV10, the best at each charge that the defect held. A relaxation stops, often at its first step in the second functional, once it is predicted to gain under 4 meV more in the first or 8 meV in the second, and that gain is counted. One that runs out of steps may have up to 50 meV left. The size correction (after Kumagai and Oba) uses a static permittivity of 13 to 29 by axis.", "The remaining notes are on the crystal's structure and ground state.", "Without spin–orbit coupling, the gap in r²SCAN+rVV10 of a compound of Pb, Bi or Po can be far wider than the real one, as it is in PbTe and Bi₂Te₃.", "With spin–orbit coupling a gap in r²SCAN+rVV10 is usually too narrow, so it needn't be nearer the real one than the gap without."], "values": {"host_band_gap_eV": 1.75, "stable_charges": [1, 0, -1], "transition_levels": [{"charges": "+1/0", "above_valence_band_eV": 0.73, "below_conduction_band_eV": 1.02}, {"charges": "0/-1", "above_valence_band_eV": 1.7, "below_conduction_band_eV": 0.05}]}, "structure": {"cell": {"a": 9.001, "b": 6.67, "c": 7.064, "beta": 101.91}, "sites": [["Ca", "4e", 0.0428, 0.2398, 0.3807], ["Ca", "4e", 0.3574, 0.5064, 0.2185], ["Bi", "4e", 0.2821, 0.5113, 0.688], ["F", "4e", 0.0993, 0.0449, 0.6561]], "relaxed_in": "r²SCAN+rVV10", "starting_structure": "a calculated one from the Alexandria database"}, "ground_state": {"method": "r²SCAN+rVV10", "program": "our DFT code", "energy_above_hull_meV_per_atom": 18, "magnetic_order": "none"}, "notes_on_the_results": {"notes": ["VASP then ran DD-RSH-CAM on three of the defect's structures and on the perfect cell, with the atoms held. Those are the states that were stable in r²SCAN or might become so, and the hybrid hasn't tested any other charge. The valence-band top is the perfect cell's highest level, moved by DD-RSH-CAM's own step from its k-point to the true top, and the gap of 1.7 eV is DD-RSH-CAM's by our DFT code. These values leave out spin–orbit coupling, which narrows the ground state's gap by 0.42 eV. The step from the perfect cell's highest filled level to the valence-band top is 0.44 eV, by two DD-RSH-CAM runs in our DFT code on r²SCAN+rVV10's structures: the perfect supercell at its one k-point, and the crystal's own cell on a k-mesh. Having only one k-point shifts that level, usually downwards through the exact exchange, and counting the step from it cancels that error. DD-RSH-CAM's share of exact exchange falls from 100% at short range to 13% at long range, which is the inverse of the crystal's electronic permittivity, and is half way between at 0.4 Å.", "As the Fermi level rises through the gap, the defect's charge goes from +1 to 0, then −1. (+1/0) lies 0.73 eV above the valence-band top and 1.02 eV below the conduction-band bottom. (0/−1) lies 1.70 eV above the valence-band top and 0.05 eV below the conduction-band bottom.", "Counting from the valence-band top, the study from r²SCAN+rVV10's energies, in HSE06's gap of 1.6 eV, has (+1/0) at 0.51 eV. That puts (+1/0) 1.05 eV below HSE06's conduction-band bottom.", "At a charge of +1, its 4 nearest Ca (at first 2.27 to 2.31 Å away) move about 0.15 Å outwards, and its nearest F (at first 2.61 Å away) moves about 0.2 Å inwards. At a charge of 0, with one unpaired electron and 65% of the atoms' spin on four Ca, its 4 nearest Ca (at first 2.27 to 2.31 Å away) move by under 0.05 Å on average, and its nearest F (at first 2.61 Å away) moves about 0.05 Å inwards. At a charge of −1, its 4 nearest Ca (at first 2.27 to 2.31 Å away) move about 0.05 Å inwards, and its nearest F (at first 2.61 Å away) moves about 0.05 Å outwards.", "The level (0/−1) lies so near the conduction-band bottom that the charge −1 may not be stable. In our tests on seven alkali halides, DD-RSH-CAM's gap was within 0.45 eV of the measured one in five, and 0.8 and 1.3 eV too wide in the two fluorides. So this gap may be too wide, and levels may lie nearer one edge or both than is given."]}, "run_times": {"this_property": ["Our DFT code, r²SCAN DFPT permittivity and Born charges with their ground state (16 atoms, 60 k-points, further k-points of its own for the field's response): 2.4 min on 16 vCPUs (AMD EPYC).", "Our DFT code, RPA@r²SCAN dielectric matrix at one q-point with its ground state (16 atoms, 2 k-points, 1,731 empty bands, 150 eV screening cutoff): 55 s on 16 vCPUs (AMD EPYC).", "Our DFT code, DD-RSH-CAM single point (16 atoms, 40 k-points): 1.9 min on 32 vCPUs (AMD EPYC).", "Our DFT code, DD-RSH-CAM's screened stand-in single point with band energies (16 atoms, 40 k-points, bands at 2 k-points): 3.5 min on 32 vCPUs (Intel Xeon).", "Our DFT code, r²SCAN single point (16 atoms, 24 k-points): 14 s on 4 vCPUs (AMD EPYC).", "Our DFT code, r²SCAN single point (16 atoms, 90 k-points): 11 s on 16 vCPUs (AMD EPYC).", "Our DFT code, r²SCAN single point with band energies (16 atoms, 24 k-points, bands at 74 k-points): 17 s on 16 vCPUs (AMD EPYC).", "Our DFT code, r²SCAN single point with band energies, 3 runs (16 atoms): from 17 s (24 k-points, bands at 10 k-points) to 24 s (24 k-points, bands at 22 k-points) on 4 vCPUs (AMD EPYC), summing to 62 s.", "Our DFT code, HSE06 single point with band energies (16 atoms, 40 k-points, bands at 2 k-points): 2.1 min on 32 vCPUs (AMD EPYC).", "Our DFT code, r²SCAN DFPT Γ-point phonons, permittivity and Born charges with their ground state (16 atoms, 36 k-points, 100-point k-mesh for the density and further k-points of its own for the field's response): 2.0 min on 16 vCPUs (AMD EPYC).", "pydefect, finite-size charge corrections, 7 runs: 2 to 3 s each on 4 vCPUs, summing to 15 s.", "Our DFT code, DD-RSH-CAM single point of the perfect supercell for the step to the valence-band top (48 atoms, 1 k-point): 40 s on 16 vCPUs (Intel Xeon).", "Our DFT code, DD-RSH-CAM single point with band edges for the step to the valence-band top (16 atoms, 48 k-points): 1.8 min on 16 vCPUs (Intel Xeon).", "Its runs, timed or not, include those on the perfect crystal, and the semilocal search for the defect's structures."]}}